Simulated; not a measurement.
{"formula": "NbRhZn2", "space_group": "Pmmn", "property": "optical response and colour of a metal", "method": {"name": "r²SCAN", "program": "dft", "known_error": "In our tests on 21 metals, its reflectance near 633 nm missed the measured one by 4 percentage points in the median, but by 19 to 28 in copper, TiN and AuAl₂, and in an earlier test by 38 in VN."}, "notes": ["The spectrum is that of independent particles, without local fields or spin–orbit coupling. The free electrons' damping isn't calculated, but taken as 0.1 eV. The transitions between bands are smeared by 0.1 eV, and their lifetimes, which would smooth peaks and dips, are left out.", "A reflectance is a flat surface's at normal incidence, and the colour is that of its mirror reflection in daylight. They and ε are means over polarisations. The film is free-standing and has that mean ε, and the sunlight is AM1.5G. The sphere is far smaller than the wavelength, and a value for a range is a mean over photon energy.", "The lowest plasmon is taken as the first energy at which ε₁ rises through zero with an ε₂ under 2, or under 5 if that zero is sharp. The strongest peak of energy loss can lie far higher. Over 8 eV ε₁ often grazes zero, so the plasmon can be many eV wide, and another zero could have counted. Its energy hasn't been tested against measurement."], "structure": {"origin_choice": 2, "cell": {"a": 4.329, "b": 5.563, "c": 4.94}, "sites": [["Nb", "2a", 0.25, 0.25, 0.0988], ["Rh", "2b", 0.25, 0.75, 0.1829], ["Zn", "4e", 0.25, 0.5076, 0.6369]], "relaxed_in": "r²SCAN", "starting_structure": "a calculated one from the Alexandria database"}, "values": {"unscreened_plasma_energy_of_free_electrons_eV": 3.07, "least_unscreened_plasma_energy_over_polarisations_eV": 2.56, "polarisation_of_plasmon_and_onset": "along c", "lowest_plasmon_eV": 14.38, "interband_onset_eV": null, "reflectance_percent": {"450 nm": 49, "550 nm": 56, "633 nm": 60, "650 nm": 61}, "permittivity_at_633_nm": {"ε1": -0.85, "ε2": 24}, "interband_ε2": {"0.5 eV": 34, "0.75 eV": 33, "1 eV": 40, "1.25 eV": 44, "1.5 eV": 37, "2 eV": 23, "3 eV": 15, "5 eV": 12}, "plasmonic_quality_−ε1/ε2_at_633_nm": 0.04, "colour_CIELAB": {"L*": 79, "a*": 1, "b*": 7, "C*": 7}, "sunlight_absorbed_by_an_opaque_piece_percent": 42, "daylight_through_a_10_nm_film_percent": 22, "width_of_hyperbolic_range_eV": 0.0, "absorption_of_a_small_sphere_in_water_um2_per_um3": {"400 to 700 nm": 14, "700 to 1350 nm": 3.2}, "mean_interband_ε2_from_800_to_2500_nm": 38}, "ground_state": {"method": "r²SCAN", "program": "dft", "energy_above_hull_meV_per_atom": 102, "magnetic_order": "none"}, "notes_on_the_results": {"notes": ["The free electrons' plasma energy is 3.07 eV (2.7 along a, 2.6 along b and 3.8 along c). The plasmon is given for light polarised along c, where the crystal conducts best. That polarisation's ε₁ first rises through zero at 0.60 eV, but with an ε₂ of 55 that is too damped to count as a plasmon. The lowest zero that is sharp, or has little loss, is the plasmon at 14.38 eV.", "Up to 8 eV, the mean ε₂ of the transitions between bands has a local peak of 44 at 1.2 eV. For light polarised along c, the ε₂ of the transitions between bands is already over 1 at 0.3 eV, the lowest energy that is looked at, so no onset is given. A clear window, in which it stays under 1 just above the plasmon, is looked for only where the plasmon lies under 5 eV.", "At 633 nm, by axis, ε is 14 + 26i along a, −6.7 + 22i along b and −9.7 + 22i along c. Depending on the polarisation, it reflects 53% along a, 62% along b and 65% along c, a contrast of 11 points by the unrounded values.", "The absorption of a small sphere of it in water has no strong, clear peak between 0.5 and 5 eV, but rises to 46 μm² per μm³ by 5 eV. The sphere's plasmon needs ε₁ near −3.5 and a small ε₂.", "From 1.33 eV to 2.91 eV, ε₁ is negative for one polarisation and positive for another, and that is the widest of several such stretches. But to count as hyperbolic it has to be larger in size than ε₂ in both, and no such range is 0.05 eV wide. Within that stretch it comes nearest at 1.96 eV, where ε is 14 + 26i along a, −6.7 + 22i along b and −9.6 + 22i along c."]}, "run_times": {"this_property": ["r²SCAN single point with independent-particle optics (8 atoms, 504 k-points, 252-point k-mesh for the optics, 113 bands, k·p interpolation between the k-points): 1.9 min on 4 vCPUs (Intel Xeon)."]}}